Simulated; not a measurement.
{"formula": "Sc3Bi2Te", "space_group": "Fddd", "property": "relaxed structure and formation energy", "method": {"name": "r²SCAN+rVV10", "program": "our DFT code"}, "notes": ["A learned potential took the relaxation's first steps, and DFT finished it. No distortion of lower symmetry was looked for, except any that an order of spins or orbitals brings, so the crystal may be unstable against one.", "The values with spin–orbit coupling rest on a further run, with no atom moved. All the others leave it out. In our tests on six compounds, our DFT code and VASP differed by 0.01 eV per atom on average in the coupling's effect on the formation energy.", "The hull is built from a list of measured and predicted phases of these elements, in the same method. Most of those were relaxed by a learned potential and then loosely by DFT, which in a few left the potential's cell as it was.", "In our tests the cohesive energies of 22 transition metals missed by 0.4 eV per atom on average, and a compound carries its elements' errors in proportion.", "Without spin–orbit coupling, which lowers free atoms of Tl, Pb, Bi and Po, the cohesive energy is too high.", "The states at the Fermi level are averaged over about 0.1 eV.", "A label such as Sc1 counts that element's sites, in the structure's order.", "The formation energy is relative to hcp Sc (ferromagnetic in r²SCAN+rVV10, unlike the real metal; the moments lower that metal by about 40 meV per Sc atom), rhombohedral Bi and trigonal Te.", "Our list of phases has no other structure of this formula, so none was compared."], "structure": {"origin_choice": 2, "cell": {"a": 8.401, "b": 11.889, "c": 25.231}, "sites": [["Sc", "16e", 0.3729, 0.125, 0.125], ["Sc", "32h", 0.1261, 0.3737, 0.0421], ["Bi", "16g", 0.125, 0.125, 0.0414], ["Bi", "16g", 0.125, 0.125, 0.3753], ["Te", "16g", 0.125, 0.125, 0.5418]], "relaxed_in": "r²SCAN+rVV10", "before_relaxation": {"source": "a calculated one from the Alexandria database", "space_group": "Fddd", "origin_choice": 2, "cell": {"a": 8.454, "b": 11.968, "c": 25.428}, "sites": [["Sc", "16e", 0.3754, 0.125, 0.125], ["Sc", "32h", 0.125, 0.3747, 0.0416], ["Bi", "16g", 0.125, 0.125, 0.0418], ["Bi", "16g", 0.125, 0.125, 0.375], ["Te", "16g", 0.125, 0.125, 0.5417]]}}, "values": {"formation_energy_eV_per_atom": -1.02, "energy_above_hull_meV_per_atom": 20, "cohesive_energy_eV_per_atom": 4.39, "band_gap_eV": 0.0, "states_at_fermi_level_per_eV_per_atom": 0.4, "unenhanced_sommerfeld_coefficient_mJ_per_K2_per_mol_of_atoms": 0.94, "density_g_per_cm3": 7.17, "volume_Å3_per_atom": 26.25, "magnetic_order": "none", "formation_energy_with_spin_orbit_eV_per_atom": -1.003, "band_gap_with_spin_orbit_eV": 0.0, "states_at_fermi_level_with_spin_orbit_per_eV_per_atom": 0.41, "dimensions_of_bonding": 3, "is_polar": false, "nearest_neighbours_Å": {"Sc–Bi": 2.96, "Sc–Te": 2.98}, "neighbours": {"Sc1": "4 Bi (2 at 2.96 and 2 at 2.97 Å) and 2 Te at 2.98 Å", "Sc2": "4 Bi (3 at 2.96 and 1 at 2.97 Å) and 2 Te at 2.99 Å", "Bi1": "6 Sc (4 at 2.96 and 2 at 2.97 Å) [octahedron]", "Bi2": "6 Sc (4 at 2.96 and 2 at 2.97 Å) [octahedron]", "Te": "6 Sc (2 at 2.98 and 4 at 2.99 Å) [TeSc₆ octahedron]"}, "lowest_mixture_of_other_formulas": [{"formula": "Sc2BiTe", "space_group": "Pbcm", "share_of_atoms": 0.667, "formation_energy_eV_per_atom": -1.129, "structure_is_from": "OQMD"}, {"formula": "ScBi", "space_group": "P6_3/mmc", "share_of_atoms": 0.333, "formation_energy_eV_per_atom": -0.864, "structure_is_from": "our own calculations"}], "energy_above_that_mixture_meV_per_atom": 20}, "notes_on_the_results": {"notes": ["No lower state came from starting with parallel spins."], "on_the_method": {"known_error": "On compounds with a large volume per atom in our tests, it missed measured formation enthalpies by 0.06 eV per atom and volumes by 1.7% on average. Its competing phases and elements may have used any of our builds. Put on one zero, their energies agreed within 0.13 meV per atom in nine of ten, but about one magnetic run in fifty ended in another state."}}, "run_times": {"relaxation_and_ground_state": ["The learned potential PET-MAD, first guess at the structure, which DFT may not use (24 atoms): 12 s on 4 vCPUs (AMD EPYC).", "Our DFT code, r²SCAN+rVV10 single point, 5 runs (24 atoms): from 9 s (48 k-points, light settings) to 22 s (25 k-points, spin-polarised) on 16 vCPUs, summing to 71 s.", "Our DFT code, r²SCAN+rVV10 relaxation (24 atoms, 75 k-points, 4 steps): 28 s on 16 vCPUs (Intel Xeon).", "Our DFT code, r²SCAN+rVV10 single point with band energies (24 atoms, 96 k-points, bands at 88 k-points): 28 s on 16 vCPUs (AMD EPYC).", "Our DFT code, r²SCAN+rVV10 single point with density of states (24 atoms, 32 k-points, 256-point k-mesh for the density of states): 26 s on 16 vCPUs (AMD EPYC).", "Our DFT code, r²SCAN+rVV10+SOC single point with density of states (24 atoms, 32 k-points, 256-point k-mesh for the density of states): 62 s on 16 vCPUs (AMD EPYC).", "Together these used 58 vCPU-minutes."]}}